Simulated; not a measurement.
{"material": "Hf0.5Zr0.5O2 with Al on 12.5% of the cation sites, Si on 6.25% of the cation sites and compensating vacancies on 3.12% of the O sites, stress-free", "series": ["Hf0.5Zr0.5O2 with 2n Al on cation sites, n Si on cation sites and n anion vacancies, in a cell of 32 formula units, stress-free: the number n changes", "Fluorite oxides with 4 Al on cation sites, 2 Si on cation sites and 2 anion vacancies, in a cell of 32 formula units, stress-free: the host changes", "Hf0.5Zr0.5O2 with 4 X on cation sites, 2 Si on cation sites and 2 anion vacancies, in a cell of 32 formula units, stress-free: the element X changes", "Hf0.5Zr0.5O2 with 4 Al on cation sites, 2 X on cation sites and 2 anion vacancies, in a cell of 32 formula units, stress-free: the element X changes"], "method": "Plane-wave PAW DFT in our DFT code, with static nuclei, in a neutral periodic cell of 32 formula units, Hf13Zr13Al4Si2O62. Structures were searched with the learned potential PET-MAD, which also proposed the steps, and relaxed on r²SCAN+rVV10's forces at the k-point (¼, ¼, ¼). Values in r²SCAN, PBEsol and LDA are each relaxed again in that functional, on its own lattice, and HSE06's are single points on the r²SCAN+rVV10 structures. Energies, gaps and charges are taken on four k-points that include Γ, after a search for lower electronic states, which also tries spin in the main method, and in the others if the gap is narrow. A gap is between the last filled and the first empty level there, a defect's included. The smooth cutoff is centred at 570 eV, or 510 eV in HSE06. The cell's edges are free and its angles held. The polar phase's long axis is a, its polar and spacer layers alternate along b, and its polar axis is c. Space groups are those of the pure oxides. The starting state was tested for a plateau by relaxing its atoms further, towards 0.001 eV/Å, and then its cell if they moved, and any fall of over 0.5 meV per formula unit was kept. The reversed states and any minimum on a route weren't tested so. The cations are in one fixed quasi-random arrangement. Coordinations are Hoppe's effective ones, with their weighted bond lengths. The dopants' and vacancies' sites aren't searched again in the reversed state, so it can differ in energy.", "known_errors": ["The checks against measurements give mean differences, for r²SCAN+rVV10 unless another method is named. Our marks were set beforehand. A value's is in brackets, and changes between compositions or stresses have to be within 50% of their size, with 80% going the right way.", "The polarisation by the tetragonal route, against spontaneous ones inferred from Y-doped HfO2 films: 12% off on 3 values (mark 20%). This met our marks.", "That polarisation, against √3 times the remanent one of (111) HfO2 films with Ce, Y or Zr: 2.1 times as large on 5 values (mark 20%); the changes are 46% off; 2 of 2 go the right way. This missed our marks. A remanent value counts only the part of a film that is polar and switches.", "The steepest slope of a uniform reversal's energy against its polarisation, on the route where it's least, against the coercive fields along c of (111) HfO2 films with Ce, Y or Zr: 7.7 times as large on 5 values (mark 50%). This missed our marks. Films switch by nuclei and moving walls.", "Barriers have no measured values. Other dopants weren't checked, nor the effects of vacancies or strain.", "VASP's r²SCAN+rVV10 differs by 4% on 22 barriers (of 74 meV per formula unit on average).", "In undoped crystals, on 24 barriers (of 106 meV per formula unit on average), the differences from the RPA are 5% for r²SCAN+rVV10, 7% for r²SCAN, 5% for PBEsol, 9% for LDA and 12% for HSE06.", "The free path is searched twice, the second time harder, and the lower sound one is kept. ", "Our DFT code warns that the Berry phases' mesh is coarse, but 2×2×4 k-points changed 15 polarisations by 0.3% at most.", "Another quasi-random arrangement of the dopants changed 48 uniform barriers by 11% on average, and 37 meV per formula unit at most."], "doubts": ["Some of these results are doubtful; see the notes after them."], "starting_state": {"r²SCAN+rVV10": {"a_b_c_A": [5.23, 4.974, 5.017], "volume_per_cation_site_A3": 32.63, "by_element": {"Al": {"coordination": 5.3, "bond_A": 1.925, "bader_charge_e": 2.6}, "Hf": {"coordination": 6.0, "bond_A": 2.097, "bader_charge_e": 2.71}, "Zr": {"coordination": 6.3, "bond_A": 2.125, "bader_charge_e": 2.68}, "Si": {"coordination": 4.4, "bond_A": 1.699, "bader_charge_e": 3.3}, "O": {"coordination": 2.9, "bond_A": 2.032, "bader_charge_e": -1.41}}, "mean_anion_shifts_from_fluorite_A": {"tetragonal_along_a": 0.383, "polar_along_c": 0.162, "antipolar_along_c": 0.269}}, "gap_eV": {"r²SCAN+rVV10": 3.68, "HSE06": 4.78}}, "uniform_reversal": {"by the tetragonal structure": {"motion": "The threefold oxygens go back through their fluorite sites, and the same layers end polar.", "no_band_to_a_reversed_state": "In r²SCAN+rVV10 the reversed state relaxed to a structure nearer to the tetragonal phase. It ended 0.40 Å rms from the pure tetragonal phase, with 7 atoms over 0.7 Å from its sites, and 22% of the way to the polar phase."}, "with the layers changing roles": {"motion": "The spacer layers turn polar as the polar ones turn into spacers. Halfway is the Pbcn structure, or the tetragonal one where the antipolar shift vanishes.", "no_band_to_a_reversed_state": "In r²SCAN+rVV10 the reversed state distorted past our own limits for counting it as that phase, or changed its variant. It ended 0.40 Å rms from the pure polar phase, with 8 atoms over 0.7 Å from its sites, and 47% of the way to the Pbcn phase."}, "across the cation planes": {"motion": "The threefold oxygens go on through a plane of cations, by the Pbcm structure. That moves charge the opposite way to the other two routes.", "no_band_to_a_reversed_state": "In r²SCAN+rVV10 the reversed state relaxed to a structure nearer to the tetragonal phase. It ended 0.42 Å rms from the pure tetragonal phase, with 6 atoms over 0.7 Å from its sites, and 22% of the way to the polar phase."}}, "notes_on_the_results": {"doubts": ["The cell that is listed as the polar phase is strongly distorted, and lies 26% of the way to the monoclinic phase. The other energies count from it."]}, "run_times": ["tighter r²SCAN+rVV10 relaxations of the phases in our DFT code, 13 runs (94 atoms): 59 to 391 s each on 8 vCPUs (AMD EPYC, Intel Xeon).", "one route's r²SCAN+rVV10 relaxations and elastic bands in our DFT code, with starts and steps from PET-MAD, 3 runs (94 atoms): 213 to 5,093 s each on 8 vCPUs (AMD EPYC, Intel Xeon).", "r²SCAN+rVV10 single points in our DFT code, with a search for lower electronic states and Bader charges (94 atoms): 2,516 s on 8 vCPUs (Intel Xeon).", "the phases, bands and saddle relaxed again in r²SCAN, in our DFT code, with steps from PET-MAD (94 atoms): 832 s on 8 vCPUs (Intel Xeon).", "tighter r²SCAN relaxations of the phases in our DFT code (94 atoms): 292 s on 8 vCPUs (AMD EPYC).", "r²SCAN single points in our DFT code, with a search for lower electronic states (94 atoms): 404 s on 8 vCPUs (Intel Xeon).", "the phases, bands and saddle relaxed again in PBEsol, in our DFT code, with steps from PET-MAD (94 atoms): 228 s on 8 vCPUs (AMD EPYC).", "tighter PBEsol relaxations of the phases in our DFT code (94 atoms): 337 s on 8 vCPUs (Intel Xeon).", "PBEsol single points in our DFT code, with a search for lower electronic states (94 atoms): 280 s on 8 vCPUs (Intel Xeon).", "the phases, bands and saddle relaxed again in LDA, in our DFT code, with steps from PET-MAD (94 atoms): 275 s on 8 vCPUs (AMD EPYC).", "tighter LDA relaxations of the phases in our DFT code (94 atoms): 312 s on 8 vCPUs (Intel Xeon).", "LDA single points in our DFT code, with a search for lower electronic states (94 atoms): 145 s on 8 vCPUs (Intel Xeon).", "HSE06 single points in our DFT code, with a search for lower electronic states (94 atoms): 36 s on one H100.", "r²SCAN+rVV10 single points in our DFT code, with a search for lower electronic states (94 atoms): 219 s on 8 vCPUs (AMD EPYC)."]}